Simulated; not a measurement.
{"material": "amorphous SiO₂/largely crystalline HfO₂ with an oxide layer of 50% Sm and 50% Ti", "family": "dipole layers between amorphous silica and largely crystalline hafnia", "design": {"dopant": "Ti", "codopant": "Sm", "share": 50}, "added_cations_1e14_per_cm2": {"Sm": 3.63, "Ti": 3.63}, "method": "Learned potentials made this structure. NEP89 quenched the two films, and PET-MAD relaxed them, and then, with every mass set to 25 u, melted the middle of the stack at 5000 K, held it at 3200 K for 4.5 ps, cooled it to 1400 K in 9 ps and then to 100 K, and relaxed it. r²SCAN in our DFT code at 500 eV (PAW, Γ point, dipole correction) then relaxed it for up to 12 steps, towards 0.12 eV/Å. Atoms tagged 0 stayed where the potentials put them, and those tagged 2 moved as one body. The undoped stacks' and crystalline oxides' values were calculated beforehand in our DFT code, with the same PAW files. A threshold shift is the vacuum step of a blank, which is the same stack with a layer of HfO₂, less this stack's. The learned potential is poor for open 4f shells, so it melted Y in place of Sm, and only the DFT relaxation tells the two apart. There Sm is trivalent, with its 4f electrons held in the core, so their levels are left out of the gap.", "check_against_measurements": "This method missed its check: for six elements, differences between mean shifts were 0.32 V off, where 0.25 was allowed and predicting no change gives 0.44. That supports a large change's direction, and not its size. The other quantities are unchecked. No measured shift was compared for Sm. Measured with Ti alone, in other stacks: about +0.25 V for 1 nm of its oxide (Maeng et al., Applied Physics Letters 96, 082905, 2010).", "limits": "There is no silicon channel, gate metal or fixed charge, and the layer was put at the interface by hand. The potentials have no explicit long-range electrostatics. PET-MAD's energies favour large dipoles more than r²SCAN's do, so it probably exaggerates differences between layers. The slab's free faces can set its gap. The melt's height is fixed by an assumed volume for each oxide, which the added thickness mostly repeats.", "note": "This is one small glass. Its step scatters from glass to glass by 0.6 to 1.2 V, depending on the layer, so only the mean of many is a prediction. A state's shares are as our DFT code divides it among the atoms, and another division would give other shares.", "caution": "Some of these results are doubtful; see the notes after them.", "zero_of_the_shifts": "The blank only adds HfO₂ to HfO₂, which should shift nothing, yet its vacuum step lies 0.26 ± 0.05 V from that of the stack with no layer, for an unknown cause. So the zero of these shifts is unsure by about that much, and those from the blank were mostly more negative than the measured ones. This layer's mean shift is negative from the blank and positive from the stack with no layer, so the calculation doesn't show which way it moves a threshold.", "threshold_shift_of_all_cells_V": {"mean": -0.202, "standard_error": 0.065, "cells": 126, "mean_from_the_stack_with_no_layer": 0.062}, "r2SCAN": {"vacuum_step_hafnia_less_silica_eV": -1.169, "slab_gap_eV": 3.285, "highest_filled_state_shares": {"O": 0.94, "Si": 0.01, "Hf": 0.03, "Sm": 0.01, "Ti": 0.0}, "lowest_empty_state_shares": {"O": 0.21, "Si": 0.0, "Hf": 0.03, "Sm": 0.01, "Ti": 0.75}, "threshold_shift_V": -0.002, "largest_force_left_eV_per_angstrom": 0.088, "dopants": {"Sm": {"effective_coordination_number": 5.1, "oxygen_bond_angstrom": 2.305, "share_of_its_oxygens_on_Si": 0.55, "share_of_its_oxygens_on_Hf": 0.45}, "Ti": {"effective_coordination_number": 4.33, "oxygen_bond_angstrom": 1.866, "share_of_its_oxygens_on_Si": 0.12, "share_of_its_oxygens_on_Hf": 0.56}}, "Si_O_Si_bridges": 41, "oxygens_on_one_Si": 13, "O_O_bonds": 0}, "structure_from_the_learned_potentials": {"cell_angstrom": [10.5, 10.5, 29.0], "elements": "O O O O O Si Si O O O O O O O Si O O Si O O O Si Si Si Si O O Si O O O Si O Si O O O O O O O Si O O O Si O Si O O Si Si O O Si O Si O O Si Si O O O Si O Si O O Si O Si Hf Hf Hf Hf Hf O O O O Hf O O Hf O Hf Hf Hf O O O O Hf O Hf O O O O O O O O O O O O O O O Hf Hf O Hf O Hf O O O Hf O Hf O O O O Hf O Hf O Hf Hf Hf O O O O O O O O O Hf O O O O Sm O Ti O Ti Sm O O O O O O Ti O O Ti Sm Sm", "tags": "1110111100111110000111101000101100000110110110000100000100101100011000012121212121222121221112221112222122112112122122121111221111112122122122111111111111111111111111", "positions_angstrom": [[4.891, 0.069, 11.922], [2.221, 7.616, 10.557], [2.319, 4.662, 10.088], [6.349, 4.383, 5.848], [6.956, 8.926, 9.446], [8.922, 5.341, 16.435], [2.126, 3.833, 11.474], [4.853, 6.914, 11.707], [3.03, 7.819, 6.201], [0.044, 4.913, 8.579], [1.256, 2.535, 11.052], [8.274, 3.213, 12.341], [0.091, 0.499, 9.677], [6.543, 4.954, 11.593], [3.912, 0.522, 10.831], [4.617, 9.996, 6.369], [5.6, 1.878, 5.855], [1.66, 4.864, 8.635], [2.139, 3.711, 7.603], [6.19, 8.763, 14.662], [7.667, 9.855, 11.972], [6.838, 3.394, 11.643], [2.443, 8.78, 9.527], [7.954, 4.515, 6.113], [6.196, 6.433, 11.03], [3.749, 8.804, 8.55], [10.024, 2.492, 7.534], [2.183, 3.877, 5.982], [6.512, 2.805, 10.143], [4.959, 3.397, 7.928], [1.966, 8.548, 13.53], [9.212, 2.154, 13.134], [3.728, 3.622, 5.552], [8.817, 10.15, 6.249], [9.662, 0.844, 5.517], [1.021, 2.878, 5.387], [1.15, 9.013, 8.547], [1.634, 4.89, 12.601], [6.328, 6.456, 9.394], [2.187, 6.271, 8.04], [3.69, 3.064, 16.363], [4.454, 3.042, 13.364], [5.723, 0.973, 8.327], [9.4, 8.699, 10.16], [2.664, 10.18, 10.404], [6.803, 7.678, 8.4], [1.872, 5.429, 5.573], [10.202, 9.527, 9.031], [5.679, 7.827, 7.23], [5.901, 2.567, 12.706], [5.149, 3.364, 6.3], [10.038, 2.383, 5.906], [9.385, 9.998, 7.75], [8.171, 4.303, 7.728], [5.798, 0.552, 6.745], [4.059, 1.852, 9.965], [9.48, 3.697, 8.476], [8.848, 3.365, 5.366], [9.763, 1.212, 11.955], [4.233, 8.568, 7.035], [7.886, 8.816, 10.807], [9.415, 2.934, 9.906], [7.244, 10.468, 6.365], [8.555, 5.945, 5.596], [9.135, 7.288, 6.315], [3.564, 3.365, 12.048], [5.36, 2.342, 9.098], [8.223, 7.359, 7.674], [0.26, 7.228, 6.493], [1.817, 6.752, 6.528], [8.934, 8.699, 5.514], [10.383, 1.778, 10.585], [0.716, 1.458, 23.197], [4.736, 4.893, 19.306], [3.311, 3.209, 22.112], [0.859, 7.742, 20.03], [8.559, 6.708, 22.089], [3.402, 3.043, 19.781], [2.195, 4.957, 21.817], [3.146, 5.006, 17.842], [7.44, 4.959, 21.805], [10.009, 1.91, 15.904], [4.682, 3.213, 23.586], [7.124, 10.203, 23.622], [5.976, 1.457, 23.209], [6.091, 8.802, 17.599], [3.312, 6.71, 22.11], [2.267, 2.898, 17.941], [8.557, 10.208, 22.088], [1.868, 3.206, 23.634], [8.561, 5.163, 18.035], [0.811, 9.194, 18.856], [4.736, 4.321, 14.308], [5.976, 4.958, 23.206], [9.926, 3.208, 23.564], [0.721, 4.956, 23.199], [0.954, 3.185, 16.338], [3.539, 1.118, 17.791], [9.43, 6.815, 20.1], [4.721, 1.465, 21.627], [4.722, 8.459, 21.626], [7.125, 6.708, 23.62], [1.867, 6.709, 23.626], [3.473, 10.204, 20.003], [7.441, 8.458, 21.802], [9.968, 1.462, 21.608], [1.327, 8.356, 16.296], [3.022, 6.984, 20.099], [9.969, 8.462, 21.609], [10.462, 2.835, 13.931], [0.702, 3.417, 19.221], [5.978, 8.456, 23.204], [0.619, 4.726, 14.515], [7.124, 3.21, 23.622], [0.72, 8.459, 23.197], [5.611, 6.636, 19.482], [3.31, 10.212, 22.109], [4.68, 10.212, 23.581], [6.262, 1.294, 18.114], [1.866, 10.209, 23.63], [2.106, 9.976, 17.49], [5.991, 10.037, 19.874], [4.768, 1.367, 19.534], [5.998, 1.184, 15.554], [9.927, 6.71, 23.564], [4.68, 6.71, 23.586], [5.643, 4.644, 17.345], [4.643, 8.36, 19.462], [0.903, 6.226, 18.682], [2.007, 6.574, 16.971], [2.352, 5.52, 15.265], [9.928, 4.967, 19.468], [8.558, 3.209, 22.089], [10.02, 1.56, 19.442], [2.193, 1.461, 21.814], [9.969, 4.957, 21.611], [8.796, 3.734, 16.009], [2.196, 8.462, 21.816], [4.719, 4.963, 21.626], [8.77, 10.428, 19.876], [9.924, 10.214, 23.563], [7.44, 1.458, 21.811], [8.924, 1.391, 17.632], [7.309, 10.213, 18.466], [3.791, 9.935, 15.886], [3.307, 8.297, 17.897], [7.887, 6.318, 15.738], [5.894, 3.291, 19.61], [2.821, 6.929, 12.43], [8.748, 3.162, 19.873], [4.331, 4.84, 16.068], [0.889, 0.344, 15.749], [4.313, 1.293, 15.854], [8.26, 7.318, 13.907], [4.348, 6.812, 15.997], [7.518, 7.345, 11.539], [8.545, 1.3, 14.332], [9.822, 5.864, 13.704], [1.117, 1.163, 18.297], [3.861, 1.725, 14.075], [0.814, 9.19, 14.713], [0.015, 5.765, 16.29], [9.642, 8.855, 14.336], [5.05, 8.501, 16.055], [7.314, 3.229, 17.92], [6.46, 0.22, 13.556]]}, "structure_after_r2SCAN": {"cell_angstrom": [10.5, 10.5, 29.0], "elements": "O O O O O Si Si O O O O O O O Si O O Si O O O Si Si Si Si O O Si O O O Si O Si O O O O O O O Si O O O Si O Si O O Si Si O O Si O Si O O Si Si O O O Si O Si O O Si O Si Hf Hf Hf Hf Hf O O O O Hf O O Hf O Hf Hf Hf O O O O Hf O Hf O O O O O O O O O O O O O O O Hf Hf O Hf O Hf O O O Hf O Hf O O O O Hf O Hf O Hf Hf Hf O O O O O O O O O Hf O O O O Sm O Ti O Ti Sm O O O O O O Ti O O Ti Sm Sm", "tags": "1110111100111110000111101000101100000110110110000100000100101100011000012121212121222121221112221112222122112112122122121111221111112122122122111111111111111111111111", "positions_angstrom": [[4.701, 0.313, 11.959], [2.296, 7.581, 10.589], [2.256, 4.688, 10.094], [6.349, 4.383, 5.848], [6.939, 8.965, 9.39], [8.518, 5.454, 16.216], [2.0, 3.87, 11.457], [4.93, 7.021, 11.776], [3.03, 7.819, 6.201], [0.044, 4.913, 8.579], [1.2, 2.524, 11.058], [8.1, 3.063, 12.292], [0.076, 0.51, 9.662], [6.545, 5.001, 11.545], [3.736, 0.61, 10.81], [4.617, 9.996, 6.369], [5.6, 1.878, 5.855], [1.66, 4.864, 8.635], [2.139, 3.711, 7.603], [5.971, 9.121, 14.772], [7.506, 9.854, 11.951], [6.68, 3.431, 11.66], [2.442, 8.737, 9.534], [7.954, 4.515, 6.113], [6.182, 6.471, 10.986], [3.749, 8.804, 8.55], [10.024, 2.492, 7.534], [2.183, 3.877, 5.982], [6.342, 2.771, 10.209], [4.959, 3.397, 7.928], [1.881, 8.76, 13.416], [9.115, 2.116, 13.111], [3.728, 3.622, 5.552], [8.817, 10.15, 6.249], [9.662, 0.844, 5.517], [1.021, 2.878, 5.387], [1.15, 9.013, 8.547], [1.458, 4.883, 12.59], [6.259, 6.466, 9.356], [2.187, 6.271, 8.04], [3.413, 3.369, 16.399], [4.221, 3.249, 13.357], [5.723, 0.973, 8.327], [9.378, 8.755, 10.178], [2.581, 10.151, 10.405], [6.803, 7.678, 8.4], [1.872, 5.429, 5.573], [10.202, 9.527, 9.031], [5.679, 7.827, 7.23], [5.709, 2.8, 12.812], [5.149, 3.364, 6.3], [10.038, 2.383, 5.906], [9.385, 9.998, 7.75], [8.171, 4.303, 7.728], [5.798, 0.552, 6.745], [3.896, 1.854, 9.832], [9.48, 3.697, 8.476], [8.848, 3.365, 5.366], [9.724, 1.172, 11.962], [4.233, 8.568, 7.035], [7.846, 8.874, 10.758], [9.374, 2.929, 9.903], [7.244, 10.468, 6.365], [8.555, 5.945, 5.596], [9.135, 7.288, 6.315], [3.48, 3.464, 11.937], [5.273, 2.32, 9.086], [8.223, 7.359, 7.674], [0.26, 7.228, 6.493], [1.817, 6.752, 6.528], [8.934, 8.699, 5.514], [10.332, 1.766, 10.586], [0.106, 1.735, 23.041], [4.214, 5.143, 19.144], [2.701, 3.485, 21.956], [0.244, 8.024, 19.879], [7.949, 6.985, 21.933], [2.834, 3.368, 19.679], [1.584, 5.234, 21.661], [2.632, 5.346, 17.701], [6.829, 5.236, 21.648], [9.766, 2.06, 15.943], [4.072, 3.489, 23.43], [6.514, 10.479, 23.466], [5.366, 1.733, 23.052], [5.625, 8.939, 17.612], [2.702, 6.987, 21.953], [1.75, 3.209, 17.836], [7.947, 10.485, 21.932], [1.258, 3.483, 23.477], [8.066, 5.256, 17.78], [0.317, 9.444, 18.655], [4.31, 4.639, 14.178], [5.366, 5.235, 23.05], [9.316, 3.485, 23.408], [0.11, 5.232, 23.043], [0.632, 3.514, 16.176], [2.89, 1.424, 17.703], [8.786, 7.074, 19.916], [4.111, 1.741, 21.471], [4.111, 8.735, 21.469], [6.515, 6.985, 23.464], [1.257, 6.985, 23.47], [2.867, 10.458, 19.827], [6.83, 8.734, 21.645], [9.358, 1.738, 21.451], [0.935, 8.611, 16.097], [2.379, 7.308, 19.931], [9.359, 8.739, 21.453], [10.296, 2.894, 13.88], [0.122, 3.671, 19.062], [5.368, 8.732, 23.048], [0.301, 4.837, 14.373], [6.514, 3.486, 23.466], [0.11, 8.736, 23.041], [5.018, 6.893, 19.456], [2.699, 10.488, 21.952], [4.07, 10.488, 23.424], [5.512, 1.382, 17.816], [1.256, 10.486, 23.474], [1.639, 10.234, 17.315], [5.422, 10.36, 19.782], [4.188, 1.621, 19.382], [5.746, 1.944, 15.44], [9.317, 6.986, 23.407], [4.07, 6.987, 23.429], [5.134, 5.163, 17.192], [4.085, 8.618, 19.33], [0.288, 6.478, 18.564], [1.38, 6.814, 16.877], [1.948, 5.818, 15.163], [9.295, 5.212, 19.322], [7.947, 3.486, 21.933], [9.385, 1.863, 19.287], [1.583, 1.737, 21.658], [9.358, 5.233, 21.455], [8.52, 3.859, 15.762], [1.585, 8.739, 21.66], [4.109, 5.24, 21.47], [8.199, 10.692, 19.748], [9.314, 10.491, 23.406], [6.83, 1.734, 21.655], [8.292, 1.591, 17.492], [6.738, 10.452, 18.361], [3.561, 10.295, 15.852], [2.871, 8.534, 17.674], [7.436, 6.356, 15.5], [5.317, 3.477, 19.261], [2.854, 6.954, 12.62], [8.171, 3.414, 19.76], [3.853, 5.257, 15.91], [0.67, 0.564, 15.536], [4.044, 1.669, 15.879], [7.977, 7.5, 13.735], [4.042, 7.138, 15.563], [7.533, 7.361, 11.388], [8.436, 1.315, 14.343], [9.492, 5.909, 13.527], [0.375, 1.498, 17.876], [3.52, 2.008, 14.105], [0.629, 9.444, 14.46], [-0.428, 5.993, 16.119], [9.495, 9.015, 14.068], [4.678, 8.778, 15.99], [6.606, 3.359, 17.317], [6.32, 0.47, 13.568]]}, "notes_on_the_results": {"known_limit": "Where our DFT code holds a lanthanide's 4f shell in the core, it uses pslibrary's PAW files with an added f projector. That projector was set by agreement with VASP, so a repeat in VASP isn't wholly independent. "}, "run_times": ["melt and quench of 2 cells with the learned potential PET-MAD, 64 runs (166 atoms): 2,433 to 7,972 s each on 4 vCPUs (AMD EPYC, Intel Xeon).", "r²SCAN relaxation in our DFT code, 128 runs (166 atoms): 126 to 1,040 s each on 16 vCPUs (AMD EPYC, Intel Xeon).", "HSE06 single point in our DFT code, 4 runs (166 atoms): 474 to 921 s each on 16 vCPUs (AMD EPYC)."]}